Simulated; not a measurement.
{"formula": "HfMo2", "space_group": "P6_3/mmc", "property": "electric field gradients and quadrupole couplings", "method": {"name": "r²SCAN", "program": "dft", "known_error": "In our tests on 74 crystals, 83 quadrupole couplings of various elements lay typically 10% from the measured ones, and within 25% four times in five, though small ones can be far off."}, "notes": ["The gradients are for atoms at rest. Vzz is the tensor's principal value of largest size. A coupling is the size of eQVzz/h, for the isotope's tabulated quadrupole moment Q (Stone, IAEA, INDC(NDS)-0833, 2021). A site's number counts its element's sites in the structure's order.", "Spin–orbit coupling is left out, which can move the gradients at and beside Hf. In our tests it moved some heavy elements' by next to nothing, and Bi's in Bi₂Se₃ by over half."], "values": {"sites": {"Hf1": {"Vzz_1e21_V_per_m2": 2.4, "asymmetry": 0.0, "Vzz_axis": "along c (towards a neighbouring Hf)", "isotope": "177Hf", "quadrupole_coupling_size_MHz": 196, "highest_NQR_line_MHz": 41.9}, "Hf2": {"Vzz_1e21_V_per_m2": 1.29, "asymmetry": 0.0, "Vzz_axis": "along c (towards a neighbouring Hf)", "isotope": "177Hf", "quadrupole_coupling_size_MHz": 105, "highest_NQR_line_MHz": 22.6}, "Mo1": {"Vzz_1e21_V_per_m2": null}, "Mo2": {"Vzz_1e21_V_per_m2": null}, "Mo3": {"Vzz_1e21_V_per_m2": null}}}, "structure": {"cell": {"a": 5.353, "c": 17.341}, "sites": [["Hf", "4e", 0, 0, 0.0949], ["Hf", "4f", "1/3", "2/3", 0.1564], ["Mo", "4f", "1/3", "2/3", 0.6234], ["Mo", "6g", 0.5, 0, 0], ["Mo", "6h", 0.8365, 0.673, 0.25]], "relaxed_in": "r²SCAN", "starting_structure": "a calculated one from the Materials Project"}, "ground_state": {"method": "r²SCAN", "program": "dft", "energy_above_hull_meV_per_atom": 8, "magnetic_order": "none"}, "notes_on_the_results": {"notes": ["In 10²¹ V/m², Vzz comes out as +0.45 (asymmetry 0.00) at Mo1, +1.74 (asymmetry 0.53) at Mo2 and +1.95 (asymmetry 0.14) at Mo3. That isn't given as a value, since it changes much with the k-points.", "The remaining notes are on the crystal's structure and ground state.", "The crystal lies 8 meV per atom above another structure of this formula, a measured one (COD 1522747) in space group Fd-3m."]}, "run_times": {"this_property": ["r²SCAN single point with electric field gradients, 2 runs (24 atoms): 25 s (243 k-points) and 37 s (576 k-points) on 16 vCPUs (Intel Xeon)."]}}